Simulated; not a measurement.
{"formula": "Sc4MoAl3", "space_group": "I4/mmm", "property": "optical response and colour of a metal", "method": {"name": "r²SCAN", "program": "dft", "known_error": "In our tests on 21 metals, its reflectance near 633 nm missed the measured one by 4 percentage points in the median, but by 19 to 28 in copper, TiN and AuAl₂, and in an earlier test by 38 in VN."}, "notes": ["The spectrum is that of independent particles, without local fields or spin–orbit coupling. The free electrons' damping isn't calculated, but taken as 0.1 eV. The transitions between bands are smeared by 0.1 eV, and their lifetimes, which would smooth peaks and dips, are left out.", "A reflectance is a flat surface's at normal incidence, and the colour is that of its mirror reflection in daylight. They and ε are means over polarisations. The film is free-standing and has that mean ε, and the sunlight is AM1.5G. The sphere is far smaller than the wavelength, and a value for a range is a mean over photon energy.", "The lowest plasmon is taken as the first energy at which ε₁ rises through zero with an ε₂ under 2, or under 5 if that zero is sharp. The strongest peak of energy loss can lie far higher. Over 8 eV ε₁ often grazes zero, so the plasmon can be many eV wide, and another zero could have counted. Its energy hasn't been tested against measurement."], "structure": {"cell": {"a": 4.766, "c": 13.441}, "sites": [["Sc", "8g", 0, 0.5, 0.1202], ["Mo", "2a", 0, 0, 0], ["Al", "2b", 0, 0, 0.5], ["Al", "4e", 0, 0, 0.2438]], "relaxed_in": "r²SCAN", "starting_structure": "a calculated one from the Alexandria database"}, "values": {"unscreened_plasma_energy_of_free_electrons_eV": 2.72, "polarisation_of_plasmon_and_onset": "none, as they are those of the mean ε", "lowest_plasmon_eV": 14.59, "interband_onset_eV": null, "reflectance_percent": {"450 nm": 54, "550 nm": 51, "633 nm": 53, "650 nm": 52}, "permittivity_at_633_nm": {"ε1": 10, "ε2": 25}, "interband_ε2": {"0.5 eV": 54, "0.75 eV": 48, "1 eV": 29, "1.25 eV": 16, "1.5 eV": 14, "2 eV": 25, "3 eV": 24, "5 eV": 8.3}, "colour_CIELAB": {"L*": 77, "a*": 2, "b*": -2, "C*": 3}, "sunlight_absorbed_by_an_opaque_piece_percent": 46, "daylight_through_a_10_nm_film_percent": 20, "width_of_hyperbolic_range_eV": 0.0, "absorption_of_a_small_sphere_in_water_um2_per_um3": {"400 to 700 nm": 10, "700 to 1350 nm": 5.6}, "mean_interband_ε2_from_800_to_2500_nm": 31}, "ground_state": {"method": "r²SCAN", "program": "dft", "energy_above_hull_meV_per_atom": 20, "magnetic_order": "none"}, "notes_on_the_results": {"notes": ["The mean ε₁ first rises through zero at 0.36 eV, but with an ε₂ of 68 that is too damped to count as a plasmon. The lowest zero that is sharp, or has little loss, is the plasmon at 14.59 eV.", "Up to 8 eV, the mean ε₂ of the transitions between bands has a local peak of 25 at 2.0 eV. It is already over 1 at 0.3 eV, the lowest energy that is looked at, so no onset is given. A clear window, in which it stays under 1 just above the plasmon, is looked for only where the plasmon lies under 5 eV.", "Between 0.5 and 5 eV, a small sphere of it in water absorbs with its most prominent peak at 1.27 eV, where its cross-section for each volume is 8.0 μm² per μm³ and ε is 3.5 + 8.7i for the polarisation that absorbs most. By 5 eV that cross-section has risen further, to 65. The sphere's plasmon needs ε₁ near −3.5 and a small ε₂.", "From 0.35 eV to 0.71 eV, ε₁ is negative for one polarisation and positive for another, and that is the widest of several such stretches. But to count as hyperbolic it has to be larger in size than ε₂ in both, and no such range is 0.05 eV wide. Within that stretch it comes nearest at 0.40 eV, where ε is 11 + 61i across c and −8.4 + 70i along c."]}, "run_times": {"this_property": ["r²SCAN single point with independent-particle optics (8 atoms, 400 k-points, 200-point k-mesh for the optics, 104 bands, k·p interpolation between the k-points): 39 s on 4 vCPUs (AMD EPYC)."]}}